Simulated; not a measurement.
{"formula": "V4ZnGaC2", "space_group": "P-6m2", "property": "plasma frequency and Fermi velocity", "method": {"name": "r²SCAN", "program": "The DFT code and BoltzTraP2 26.3.1", "known_error": "In our tests on 28 metals, its plasma frequencies missed the measured ones by 13% in the median and were mostly too high, most of all in the magnets Fe and FeSn, at 1.7 and 2.6 times the measured."}, "notes": ["BoltzTraP2 interpolated the bands from 1104 irreducible k-points. The sums over the Fermi surface are at 300 K, without spin–orbit coupling. The plasma frequency is Drude's, unscreened. All electrons are taken to have one mean free path λ, which isn't calculated. Correlations that make electrons heavier are left out."], "structure": {"cell": {"a": 2.912, "c": 12.869}, "sites": [["V", "2g", 0, 0, 0.3364], ["V", "2h", "1/3", "2/3", 0.1671], ["Zn", "1a", 0, 0, 0], ["Ga", "1d", "1/3", "2/3", 0.5], ["C", "2i", "2/3", "1/3", 0.2501]], "relaxed_in": "r²SCAN", "starting_structure": "a calculated one from the Open Quantum Materials Database"}, "values": {"plasma_frequency_eV": 2.81, "rms_fermi_velocity_1e5_m_per_s": 2.65, "resistivity_times_mean_free_path_1e-16_ohm_m2": 18.4, "lowest_plasma_frequency_eV": 1.67, "highest_plasma_frequency_eV": 3.23, "resistivity_times_mean_free_path_along_best_axis_1e-16_ohm_m2": 14.1, "resistivity_times_mean_free_path_along_worst_axis_1e-16_ohm_m2": 46.8}, "ground_state": {"method": "r²SCAN", "program": "dft", "energy_above_hull_meV_per_atom": 3, "magnetic_order": "none"}, "notes_on_the_results": {"notes": ["The plasma frequency is 3.23 eV in the ab plane and 1.67 along c, with a root mean square of 2.81. On their own k-mesh, these sums have 0.51 states per eV and atom at the Fermi level.", "The resistivity times λ is 14.1 × 10⁻¹⁶ Ω m² in the ab plane and 46.8 along c, with a harmonic mean of 18.4."]}, "run_times": {"this_property": ["r²SCAN single point with band energies, 2 runs (8 atoms, 588 k-points): 17 s (bands at 90 k-points) and 17 s (bands at 156 k-points) on 4 vCPUs (AMD EPYC).", "r²SCAN single point with band energies, 5 runs (8 atoms, 588 k-points): from 9 s (bands at 384 k-points) to 19 s (bands at 1,104 k-points) on 16 vCPUs (AMD EPYC), summing to 67 s.", "BoltzTraP2, band interpolation and Boltzmann transport, 4 runs (8 atoms, 7 bands): from 5 s (90 irreducible k-points) to 16 s (1,104 irreducible k-points) on 4 vCPUs (AMD EPYC), summing to 33 s.", "Together these used 22 vCPU-minutes."]}}